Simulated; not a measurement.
{"formula": "CdBeTe2", "space_group": "Pmn2_1", "property": "Bader charges", "method": {"name": "r²SCAN+rVV10, with Bader's analysis of the density", "program": "our DFT code", "known_error": "In our tests on over 100 crystals, our DFT code's and VASP's mean charges of an element differed by 0.01 e in the median, and by about 0.3 e at most, in perchlorates, where our DFT code's match a calculation with all the electrons."}, "notes": ["Sites are numbered by element in the order of the structure's list, and are given only where an element's atoms differ by 0.05 e or more.", "A Bader charge is not an oxidation state: in a salt it's usually smaller, and in an alloy it also counts how the atoms share the space.", "Our own script averages the atoms' charges, and gives any maximum of the density on a bond between two like atoms of a non-metal or metalloid to those atoms.", "The values leave out spin–orbit coupling.", "The remaining notes are on the crystal's structure and ground state.", "The gap in r²SCAN+rVV10 is typically 20 to 30% too narrow, by our tests.", "With spin–orbit coupling a gap in r²SCAN+rVV10 is usually too narrow, so it needn't be nearer the real one than the gap without."], "values": {"mean_charges_e": {"Cd": 0.58, "Be": 1.55, "Te": -1.07}, "charges_of_unlike_sites_e": {"Te1": -1.28, "Te2": -0.85}, "mean_basin_volumes_Å3": {"Cd": 23.4, "Be": 3.2, "Te": 42.4}}, "structure": {"cell": {"a": 4.235, "b": 8.678, "c": 6.062}, "sites": [["Cd", "2a", 0, 0.1442, 0], ["Be", "2a", 0, 0.6098, -0.0005], ["Te", "2a", 0, 0.4031, 0.277], ["Te", "2a", 0, 0.8522, 0.2005]], "relaxed_in": "r²SCAN+rVV10", "starting_structure": "a calculated one from the Alexandria database"}, "ground_state": {"method": "r²SCAN+rVV10", "program": "our DFT code", "energy_above_hull_meV_per_atom": 39, "magnetic_order": "none"}, "notes_on_the_results": {"notes": ["The remaining notes are on the crystal's structure and ground state.", "Another structure of this formula, one built by analogy in space group I-42d, lies 21 meV per atom below the crystal."]}, "run_times": {"this_property": ["Our DFT code, r²SCAN+rVV10 single point with Bader charges (8 atoms, 180 k-points): 30 s on 4 vCPUs (AMD EPYC)."]}}